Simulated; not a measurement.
{"formula": "ZnIn2S4", "space_group": "P-3m1", "property": "orbital make-up of the electronic states", "method": {"name": "r²SCAN+rVV10, with Löwdin's projections of the states", "program": "our DFT code", "known_error": "In our tests on 61 crystals, our DFT code and VASP agreed within 0.05 eV on a centre and 1 point on a share nine times in ten, but another choice of orbitals often changes a share by 10 to 60% of itself, and typically moves a centre by 0.1 eV, or by 0.3 for an early metal's d and 0.7 for a metal's p."}, "notes": ["Our DFT code projects the states on free atoms' orbitals, made orthogonal by Löwdin's method, and our own script averages over energy, so counts and shares are approximate.", "A shell's centre is the mean energy of the middle 80% of its filled states, over all its element's atoms, and its marks are the means around their 10% and 90% points. Its count includes its share of the bonds, so a formally empty shell has one too.", "In our tests against measurement (in arXiv:1505.05245 and arXiv:2007.11150), r²SCAN put the d states of Zn and Cd 1.6 to 3.2 eV too high.", "Energies are from the valence-band top, and states are counted down to −17 eV. A shell may have gaps between its marks, so its centre is a mean and needn't be a level. Weight in a distant band can pull a mark far out, and the centre too.", "The shares of the highest filled and the lowest empty state are means over any states that are degenerate with them. Those within 0.3 eV can differ, since a flatter band nearby can outweigh that state.", "The rest of the states lies in shells that aren't named, such as most elements' outer s, or in no orbital, as between the atoms. Most metals' empty p shells aren't projected on, so their neighbours' counts and shares take in part of that weight.", "These states are calculated without spin–orbit coupling, which would split In 5p.", "The remaining notes are on the crystal's structure and ground state.", "A real form can lie above another if it is made at high pressure or temperature. DFT can also misrank two forms, as r²SCAN puts rutile above anatase, and hcp Co above bcc."], "caution": "The crystal's structure or ground state is in some doubt; see the notes after the results.", "values": {"filled_shells": {"Zn 3d": {"electrons_per_atom": 10.0, "centre_eV": -6.02, "lower_mark_eV": -6.4, "upper_mark_eV": -5.1}, "In 5s": {"electrons_per_atom": 0.9, "centre_eV": -6.86, "lower_mark_eV": -13.5, "upper_mark_eV": -4.0}, "In 5p": {"electrons_per_atom": 1.5, "centre_eV": null, "lower_mark_eV": null, "upper_mark_eV": -2.3}, "S 3p": {"electrons_per_atom": 4.8, "centre_eV": -2.86, "lower_mark_eV": -5.8, "upper_mark_eV": -0.9}}, "shares_within_0.3_eV_of_the_valence_band_top_percent": {"S 3p": 90, "Zn 3d": 6, "In 5p": 1, "In 5s": 1, "the rest": 2}, "shares_within_0.3_eV_of_the_conduction_band_bottom_percent": {"In 5s": 40, "S 3p": 33, "In 5p": 8, "the rest": 19}, "shares_of_the_highest_filled_state_percent": {"S 3p": 91, "Zn 3d": 5, "In 5p": 1, "In 5s": 1, "the rest": 2}, "shares_of_the_lowest_empty_state_percent": {"In 5s": 45, "S 3p": 27, "In 5p": 7, "the rest": 22}}, "structure": {"cell": {"a": 3.883, "c": 24.776}, "sites": [["Zn", "2d", "1/3", "2/3", 0.0421], ["In", "2c", 0, 0, 0.2316], ["In", "2d", "1/3", "2/3", 0.6068], ["S", "2d", "1/3", "2/3", 0.1835], ["S", "2d", "1/3", "2/3", 0.4388], ["S", "2d", "1/3", "2/3", 0.703], ["S", "2d", "1/3", "2/3", 0.9384]], "relaxed_in": "r²SCAN+rVV10", "starting_structure": "a measured one from the Crystallography Open Database"}, "ground_state": {"method": "r²SCAN+rVV10", "program": "our DFT code", "energy_above_hull_meV_per_atom": 83, "magnetic_order": "none"}, "notes_on_the_results": {"notes": ["Part of In 5p lies far down, among the s bands, which pull its lower mark down to −13.6 eV, and can pull its centre too, which comes out at −6.50 eV, so neither is given as a value.", "The remaining notes are on the crystal's structure and ground state.", "The crystal's relaxation moved far from the starting structure.", "The crystal lies 83 meV per atom above another structure of this formula, one from the Materials Project in space group Fd-3m.", "At its size, the gap in r²SCAN+rVV10 is typically 20 to 40% too narrow, by our tests, and can be under half the real one."]}, "run_times": {"this_property": ["Our DFT code, r²SCAN+rVV10 single point with density of states (14 atoms, 243 k-points, 867-point k-mesh for the density of states): 21 s on 16 vCPUs (AMD EPYC)."]}}